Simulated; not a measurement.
{"material": "amorphous SiO₂/largely crystalline HfO₂ with an oxide layer of 50% Ho and 50% Tl", "family": "dipole layers between amorphous silica and largely crystalline hafnia", "design": {"dopant": "Ho", "codopant": "Tl", "share": 50}, "added_cations_1e14_per_cm2": {"Ho": 3.63, "Tl": 3.63}, "method": "Learned potentials made this structure. NEP89 quenched the two films, and PET-MAD relaxed them, and then, with every mass set to 25 u, melted the middle of the stack at 5000 K, held it at 3200 K for 4.5 ps, cooled it to 1400 K in 9 ps and then to 100 K, and relaxed it. r²SCAN in our DFT code at 500 eV (PAW, Γ point, dipole correction) then relaxed it for up to 12 steps, towards 0.12 eV/Å. Atoms tagged 0 stayed where the potentials put them, and those tagged 2 moved as one body. The undoped stacks' and crystalline oxides' values were calculated beforehand in our DFT code, with the same PAW files. A threshold shift is the vacuum step of a blank, which is the same stack with a layer of HfO₂, less this stack's. The learned potential is poor for open 4f shells, so it melted Y in place of Ho, and only the DFT relaxation tells the two apart. There Ho is trivalent, with its 4f electrons held in the core, so their levels are left out of the gap.", "check_against_measurements": "This method missed its check: for six elements, differences between mean shifts were 0.32 V off, where 0.25 was allowed and predicting no change gives 0.44. That supports a large change's direction, and not its size. The other quantities are unchecked. No measured shift was compared for Ho. No measured shift was compared for Tl.", "limits": "There is no silicon channel, gate metal or fixed charge, and the layer was put at the interface by hand. The potentials have no explicit long-range electrostatics. PET-MAD's energies favour large dipoles more than r²SCAN's do, so it probably exaggerates differences between layers. The slab's free faces can set its gap. The melt's height is fixed by an assumed volume for each oxide, which the added thickness mostly repeats.", "note": "This is one small glass. Its step scatters from glass to glass by 0.6 to 1.2 V, depending on the layer, so only the mean of many is a prediction. A state's shares are as our DFT code divides it among the atoms, and another division would give other shares.", "caution": "Some of these results are doubtful; see the notes after them.", "zero_of_the_shifts": "The blank only adds HfO₂ to HfO₂, which should shift nothing, yet its vacuum step lies 0.26 ± 0.05 V from that of the stack with no layer, for an unknown cause. So the zero of these shifts is unsure by about that much, and those from the blank were mostly more negative than the measured ones.", "threshold_shift_of_all_cells_V": {"mean": -0.807, "standard_error": 0.076, "cells": 126, "mean_from_the_stack_with_no_layer": -0.536}, "r2SCAN": {"vacuum_step_hafnia_less_silica_eV": -1.429, "slab_gap_eV": 3.786, "highest_filled_state_shares": {"O": 0.86, "Si": 0.02, "Hf": 0.01, "Tl": 0.09, "Ho": 0.01}, "lowest_empty_state_shares": {"O": 0.41, "Si": 0.0, "Hf": 0.58, "Tl": 0.0, "Ho": 0.0}, "threshold_shift_V": 0.327, "largest_force_left_eV_per_angstrom": 0.068, "dopants": {"Ho": {"effective_coordination_number": 5.55, "oxygen_bond_angstrom": 2.256, "share_of_its_oxygens_on_Si": 0.39, "share_of_its_oxygens_on_Hf": 0.67}, "Tl": {"effective_coordination_number": 2.56, "oxygen_bond_angstrom": 2.59, "share_of_its_oxygens_on_Si": 0.42, "share_of_its_oxygens_on_Hf": 0.58}}, "Si_O_Si_bridges": 44, "oxygens_on_one_Si": 8, "O_O_bonds": 0}, "structure_from_the_learned_potentials": {"cell_angstrom": [10.5, 10.5, 29.0], "elements": "O Si O Si O O Si Si O Si O Si O O O O Si O O O O Si Si O O O Si O O O O O Si O O O O Si O O O O Si O O Si Si Si O O O Si O O Si O O O O O O Si Si O O O O O Si Si Si Si O O O O O Hf O Hf O Hf O O O O Hf O O O Hf O O O Hf Hf O O O O O Hf O O O Hf O O O O O Hf Hf Hf Hf Hf Hf O O Hf O O O O Hf Hf O Hf O O Hf O Hf O O O O Hf Hf Hf O O O O Tl Tl Tl Tl O Ho O Ho O Ho O O O O O Ho", "tags": "1100011110000011101010000110011010101000100101000000110010011111111111001212111211112212122112111112212212221221121221222122121222221111221212111111111111111111", "positions_angstrom": [[2.301, 0.501, 13.232], [6.336, 2.664, 11.042], [5.775, 4.204, 5.481], [0.482, 7.724, 6.125], [7.397, 4.171, 7.491], [2.78, 3.648, 9.858], [5.818, 10.233, 10.8], [5.426, 8.563, 13.439], [4.342, 7.409, 13.052], [7.151, 4.893, 6.044], [1.87, 5.605, 8.36], [2.647, 4.184, 8.37], [4.549, 8.046, 6.382], [10.038, 4.964, 7.356], [7.024, 2.556, 9.586], [7.53, 5.223, 10.081], [6.519, 6.431, 9.696], [0.224, 9.252, 5.58], [7.562, 7.69, 9.678], [6.677, 8.81, 7.495], [5.223, 3.834, 10.905], [1.114, 0.074, 6.033], [10.056, 5.0, 5.725], [2.691, 8.866, 8.286], [0.391, 0.531, 7.401], [7.581, 1.698, 14.649], [3.65, 3.842, 11.189], [0.072, 7.45, 7.7], [1.223, 1.496, 5.252], [10.131, 5.842, 9.85], [1.016, 2.079, 11.449], [8.544, 4.627, 5.22], [3.158, 9.235, 9.833], [0.797, 4.043, 5.244], [3.351, 2.512, 12.061], [3.434, 2.932, 5.536], [7.127, 10.228, 9.877], [5.918, 7.465, 7.014], [4.088, 4.281, 7.635], [10.306, 6.548, 5.242], [3.031, 7.869, 10.764], [8.363, 1.619, 7.586], [0.286, 5.98, 8.381], [9.524, 3.188, 13.884], [2.669, 10.062, 6.086], [7.899, 3.122, 13.841], [9.507, 0.617, 8.208], [7.537, 9.067, 8.841], [5.611, 6.534, 8.306], [2.092, 7.518, 6.073], [8.942, 9.605, 8.313], [4.738, 3.371, 6.438], [9.375, 0.956, 12.273], [9.844, 1.173, 9.675], [7.131, 2.637, 7.976], [1.788, 3.089, 7.498], [9.003, 5.802, 12.243], [5.706, 2.26, 7.209], [6.842, 6.506, 6.076], [7.238, 2.985, 12.324], [5.576, 1.236, 11.289], [9.929, 1.917, 11.108], [3.996, 6.814, 11.579], [5.419, 6.62, 10.858], [3.297, 5.341, 11.777], [4.721, 9.626, 9.77], [5.959, 9.257, 12.068], [2.508, 0.037, 10.626], [2.327, 1.229, 11.796], [9.013, 5.062, 10.81], [1.808, 2.898, 5.86], [3.081, 8.616, 6.72], [5.678, 2.515, 19.031], [1.943, 9.055, 23.776], [9.038, 10.051, 15.796], [5.443, 9.052, 23.772], [5.368, 4.773, 20.148], [10.492, 3.33, 19.885], [3.216, 6.884, 18.927], [3.694, 2.655, 23.338], [1.933, 4.27, 20.171], [0.07, 8.614, 19.783], [9.045, 6.825, 16.441], [0.706, 1.74, 18.941], [3.696, 4.125, 21.947], [7.196, 4.123, 21.956], [4.926, 0.721, 18.262], [1.952, 6.612, 23.72], [3.097, 4.256, 17.776], [0.193, 4.128, 21.959], [7.193, 2.65, 23.342], [3.868, 9.549, 18.064], [5.71, 7.782, 19.497], [8.943, 6.611, 23.727], [3.797, 3.575, 19.607], [3.109, 0.267, 15.071], [4.766, 9.702, 14.37], [3.252, 1.857, 18.592], [9.458, 3.492, 10.874], [1.947, 3.803, 23.768], [7.197, 1.398, 21.756], [3.794, 8.575, 19.749], [3.702, 6.653, 21.761], [0.186, 1.402, 21.761], [10.487, 1.893, 16.439], [5.446, 5.242, 22.244], [0.191, 9.373, 21.962], [7.196, 6.651, 21.765], [0.03, 9.278, 17.946], [3.692, 9.373, 21.955], [8.941, 3.802, 23.776], [0.085, 8.384, 15.968], [1.634, 2.59, 17.345], [3.695, 7.904, 23.348], [1.834, 5.895, 17.995], [0.193, 7.906, 23.355], [8.943, 5.243, 22.251], [1.902, 9.331, 20.21], [5.445, 1.359, 23.708], [7.194, 7.903, 23.352], [3.692, 1.398, 21.756], [9.025, 10.053, 20.123], [7.196, 9.37, 21.957], [5.445, 6.609, 23.721], [9.043, 6.025, 18.263], [0.192, 2.655, 23.346], [8.693, 2.434, 19.324], [5.444, 10.487, 22.238], [0.196, 6.654, 21.77], [8.941, 9.054, 23.78], [1.942, 10.49, 22.244], [5.441, 3.801, 23.768], [7.163, 3.735, 19.656], [2.602, 2.066, 15.679], [10.004, 7.842, 14.134], [7.386, 4.892, 18.09], [1.942, 1.363, 23.712], [8.942, 10.49, 22.245], [7.135, 9.12, 19.645], [1.946, 5.244, 22.246], [1.421, 6.901, 16.395], [8.94, 1.36, 23.719], [0.364, 6.744, 19.057], [5.382, 10.257, 20.144], [0.762, 4.84, 13.577], [5.416, 6.574, 17.457], [10.119, 8.552, 11.781], [5.155, 3.547, 15.762], [7.305, 4.478, 14.5], [9.402, 0.7, 17.957], [1.482, 9.799, 15.492], [10.003, 1.075, 14.46], [8.487, 7.667, 19.212], [8.262, 6.488, 14.305], [7.006, 10.276, 17.938], [4.998, 0.893, 16.271], [9.008, 4.86, 20.157], [6.725, 8.113, 14.302], [0.318, 4.295, 18.022], [6.834, 10.316, 15.544]]}, "structure_after_r2SCAN": {"cell_angstrom": [10.5, 10.5, 29.0], "elements": "O Si O Si O O Si Si O Si O Si O O O O Si O O O O Si Si O O O Si O O O O O Si O O O O Si O O O O Si O O Si Si Si O O O Si O O Si O O O O O O Si Si O O O O O Si Si Si Si O O O O O Hf O Hf O Hf O O O O Hf O O O Hf O O O Hf Hf O O O O O Hf O O O Hf O O O O O Hf Hf Hf Hf Hf Hf O O Hf O O O O Hf Hf O Hf O O Hf O Hf O O O O Hf Hf Hf O O O O Tl Tl Tl Tl O Ho O Ho O Ho O O O O O Ho", "tags": "1100011110000011101010000110011010101000100101000000110010011111111111001212111211112212122112111112212212221221121221222122121222221111221212111111111111111111", "positions_angstrom": [[2.494, 0.35, 13.156], [6.228, 2.706, 10.949], [5.775, 4.204, 5.481], [0.482, 7.724, 6.125], [7.397, 4.171, 7.491], [2.63, 3.577, 9.835], [5.717, 10.254, 10.803], [5.068, 8.576, 13.484], [4.126, 7.34, 13.024], [7.151, 4.893, 6.044], [1.87, 5.605, 8.36], [2.647, 4.184, 8.37], [4.549, 8.046, 6.382], [10.038, 4.964, 7.356], [7.028, 2.54, 9.567], [7.483, 5.2, 10.05], [6.498, 6.435, 9.697], [0.224, 9.252, 5.58], [7.572, 7.664, 9.649], [6.677, 8.81, 7.495], [5.081, 3.822, 10.71], [1.114, 0.074, 6.033], [10.056, 5.0, 5.725], [2.691, 8.866, 8.286], [0.391, 0.531, 7.401], [7.218, 1.84, 14.494], [3.537, 3.824, 11.126], [0.072, 7.45, 7.7], [1.223, 1.496, 5.252], [10.104, 5.834, 9.83], [0.867, 1.923, 11.67], [8.544, 4.627, 5.22], [3.126, 9.273, 9.808], [0.797, 4.043, 5.244], [3.239, 2.541, 12.053], [3.434, 2.932, 5.536], [7.101, 10.132, 9.983], [5.918, 7.465, 7.014], [4.088, 4.281, 7.635], [10.306, 6.548, 5.242], [2.996, 7.893, 10.706], [8.363, 1.619, 7.586], [0.286, 5.98, 8.381], [9.257, 3.25, 13.773], [2.669, 10.062, 6.086], [7.637, 3.255, 13.757], [9.507, 0.617, 8.208], [7.537, 9.067, 8.841], [5.611, 6.534, 8.306], [2.092, 7.518, 6.073], [8.942, 9.605, 8.313], [4.738, 3.371, 6.438], [9.052, 0.968, 12.141], [9.893, 1.183, 9.652], [7.131, 2.637, 7.976], [1.788, 3.089, 7.498], [8.944, 5.783, 12.182], [5.706, 2.26, 7.209], [6.842, 6.506, 6.076], [7.073, 3.15, 12.208], [5.489, 1.282, 11.21], [9.827, 1.901, 11.095], [3.916, 6.805, 11.509], [5.397, 6.653, 10.869], [3.214, 5.337, 11.663], [4.687, 9.662, 9.705], [5.547, 9.408, 12.16], [2.452, 0.083, 10.55], [2.289, 1.178, 11.816], [8.975, 5.045, 10.757], [1.808, 2.898, 5.86], [3.081, 8.616, 6.72], [5.001, 2.817, 18.646], [1.195, 9.363, 23.348], [8.497, 10.19, 15.595], [4.695, 9.361, 23.344], [4.647, 5.059, 19.732], [9.777, 3.584, 19.49], [2.473, 7.258, 18.459], [2.946, 2.963, 22.91], [1.222, 4.632, 19.75], [-0.647, 8.819, 19.437], [8.542, 6.992, 16.083], [0.067, 1.993, 18.66], [2.948, 4.433, 21.519], [6.448, 4.432, 21.528], [4.375, 1.083, 17.857], [1.204, 6.92, 23.292], [2.42, 4.464, 17.409], [-0.555, 4.436, 21.531], [6.445, 2.959, 22.914], [3.088, 9.994, 17.38], [4.927, 8.114, 18.907], [8.195, 6.919, 23.299], [3.092, 3.825, 19.264], [2.679, 0.201, 15.151], [4.358, 9.52, 14.577], [2.622, 2.083, 18.298], [9.453, 3.488, 10.825], [1.199, 4.111, 23.34], [6.449, 1.706, 21.328], [3.027, 8.985, 19.135], [2.954, 6.961, 21.334], [-0.562, 1.71, 21.333], [9.861, 2.06, 16.214], [4.698, 5.55, 21.816], [-0.557, 9.681, 21.534], [6.448, 6.959, 21.337], [-0.566, 9.52, 17.645], [2.944, 9.681, 21.527], [8.193, 4.11, 23.348], [-0.496, 8.576, 15.685], [1.02, 2.763, 17.032], [2.947, 8.212, 22.92], [1.153, 6.096, 17.646], [-0.555, 8.214, 22.927], [8.195, 5.551, 21.824], [1.184, 9.624, 19.797], [4.697, 1.667, 23.28], [6.446, 8.211, 22.924], [2.944, 1.706, 21.328], [8.305, 10.295, 19.726], [6.448, 9.678, 21.53], [4.697, 6.917, 23.293], [8.375, 6.232, 17.884], [-0.556, 2.963, 22.918], [7.996, 2.708, 18.932], [4.696, 10.795, 21.811], [-0.552, 6.962, 21.342], [8.193, 9.362, 23.352], [1.194, 10.798, 21.817], [4.693, 4.109, 23.34], [6.468, 4.035, 19.261], [1.991, 2.038, 15.462], [9.487, 8.124, 13.829], [6.685, 5.158, 17.686], [1.194, 1.671, 23.284], [8.194, 10.798, 21.818], [6.419, 9.318, 19.253], [1.198, 5.552, 21.818], [0.847, 7.06, 16.011], [8.192, 1.668, 23.291], [-0.33, 6.977, 18.672], [4.624, 10.53, 19.679], [0.534, 4.822, 13.476], [4.681, 6.697, 16.943], [10.075, 8.717, 11.604], [4.464, 3.683, 14.935], [7.005, 4.608, 14.368], [8.758, 0.91, 17.665], [0.803, 10.025, 15.12], [9.62, 1.096, 14.308], [7.778, 7.904, 18.794], [7.913, 6.603, 14.015], [6.377, 10.538, 17.594], [4.564, 1.266, 15.888], [8.278, 5.14, 19.764], [6.433, 8.178, 14.228], [-0.401, 4.525, 17.65], [6.37, 10.51, 15.3]]}, "notes_on_the_results": {"known_limit": "Where our DFT code holds a lanthanide's 4f shell in the core, it uses pslibrary's PAW files with an added f projector. That projector was set by agreement with VASP, so a repeat in VASP isn't wholly independent. "}, "run_times": ["melt and quench of 2 cells with the learned potential PET-MAD, 64 runs (160 atoms): 2,707 to 10,926 s each on 4 vCPUs (AMD EPYC, Intel Xeon).", "r²SCAN relaxation in our DFT code, 126 runs (160 atoms): 123 to 1,698 s each on 16 vCPUs (AMD EPYC, Intel Xeon).", "HSE06 single point in our DFT code, 4 runs (160 atoms): 469 to 783 s each on 16 vCPUs (AMD EPYC, Intel Xeon)."]}